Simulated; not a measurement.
{"formula": "K5OBrCl2", "space_group": "Immm", "property": "spin–orbit splittings at the band edges", "method": {"name": "r²SCAN with spin–orbit coupling", "program": "dft", "known_error": "In our tests on 11 semiconductors with no atom heavier than tellurium, r²SCAN's split-off energies were typically 5% under the measured ones (in Carrier and Wei, arXiv:cond-mat/0403409), while its gaps are usually too narrow, and its spin splittings have had only one test against measurement (Sakano et al., arXiv:1205.3005)."}, "notes": ["The bands, and so the gap, were made self-consistent with spin–orbit coupling, with no atom moved.", "The crystal has an inversion, which with time reversal keeps every level twofold, so no band's spins are split.", "The remaining notes are on the crystal's structure and ground state.", "The gap in r²SCAN+rVV10 is typically 20 to 30% too narrow, by our tests."], "structure": {"cell": {"a": 4.975, "b": 7.226, "c": 14.91}, "sites": [["K", "2a", 0, 0, 0], ["K", "8l", 0, 0.2607, 0.3747], ["O", "2b", 0, 0.5, 0.5], ["Br", "2d", 0.5, 0, 0.5], ["Cl", "4i", 0, 0, 0.2085]], "relaxed_in": "r²SCAN+rVV10", "starting_structure": "a calculated one from the Alexandria database"}, "values": {"r²SCAN_gap_without_the_coupling_eV": 1.58, "r²SCAN_gap_with_the_coupling_eV": 1.58, "valence_top_at": "Γ", "conduction_bottom_at": "Γ", "valence_spin_splitting_meV": 0, "valence_spin_splitting_coefficient_α_eV_Å": 0, "conduction_spin_splitting_meV": 0, "conduction_spin_splitting_coefficient_α_eV_Å": 0}, "ground_state": {"method": "r²SCAN+rVV10", "program": "dft", "energy_above_hull_meV_per_atom": 21, "magnetic_order": "none"}, "notes_on_the_results": {"notes": ["Without the coupling, neither edge is a threefold level that lies clear of the other bands, so no split-off energy is given."]}, "run_times": {"this_property": ["r²SCAN single point, 2 runs (9 atoms): 7 s (48 k-points) and 11 s (135 k-points) on 4 vCPUs (Intel Xeon).", "r²SCAN single point with band energies, 2 runs (9 atoms, 48 k-points): 8 s (bands at 4 k-points) and 13 s (bands at 42 k-points) on 4 vCPUs (Intel Xeon).", "r²SCAN+SOC single point with band energies (9 atoms, 48 k-points, with a search for the band edges over many further k-points): 16 s on 16 vCPUs (Intel Xeon).", "Together these used 6.9 vCPU-minutes."]}}